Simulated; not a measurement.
{"film": "amorphous TiO₂", "guest": "Ga", "method": "Plane-wave PAW DFT in our DFT code, at Γ, in fixed periodic cells with one added atom of the guest. Many starts were proposed by a learned potential, and r²SCAN found every structure here, with a cutoff of 330 eV, coarse grids and a held total spin. Energies are single points at those structures, with a free spin and the program's search for lower electronic states, in r²SCAN, r²SCAN+rVV10 and PBEsol at 570 eV, and in HSE06 and DD-PBE0 at 510 eV. (The cutoffs are smooth, and the program's warnings quote their upper ends, 10% higher.) Another method may prefer another site, spin or path than r²SCAN's. DD-PBE0 is PBE0 with 1/ε∞ of exact exchange, here 0.18. A full shell with a wide gap was tested for a magnetic state only in r²SCAN. There is no spin–orbit coupling, and no thermal or zero-point term. A cell's highest filled and lowest empty Kohn–Sham levels are given where they lie at the guest, shifted for its images, which can put them outside the gap.", "cells": "The film is modelled by 6 periodic cells, with no surface, which were chosen from 8 for a low energy and a wide gap. First the learned potential PET-MAD-S 1.6 quenched them from the melt at a median rate of about 50 K/ps, with springs to keep hot anions from pairing. r²SCAN, in an earlier build of our DFT code, then aged each by keeping whichever of over 100 local disturbances lowered it, and r²SCAN+rVV10 relaxed it to zero stress. This record uses 3 of them.", "check_against_measurements": "We found no measured energy of solution or charge level to check these against. Ten ions' bonds in silica, two silicate glasses and As₂Se₃ were a mean of 3.7% from those in X-ray absorption, and mostly too long, which missed our mark of 3%. The measured ions have compensating charges nearby, which these lack, and six are in a glass of another composition.", "known_errors": "Cells scatter by a median 0.14 eV, and in 10 trials another seed's first search moved the stablest energy by a mean of 0.15 eV (each about 6% of a typical one), and at worst by 0.65 eV. In cells four times as large, 9 energies at charge +1 moved by a mean of 0.02 eV (about 1%), 16 at +2 by 0.10 eV (2%), and 10 at higher charges by 0.25 eV (5%), and at worst by 0.53 eV. About a tenth of charged sites have a potential that is centred away from the guest, and can be further off. VASP's r²SCAN, at the same structures, differed from 21 energies of solution by a mean of 0.04 eV (1.5%). A search twice as hard found a site over 0.1 eV lower for 16 of 81 charges, and ended that much higher for 3. Real films have rarer and deeper sites, and other defects, than a few small cells do, and their density may differ.", "film_alone": {"atoms_in_a_cell": {"O": 72, "Ti": 36}, "density_g_per_cm3": 3.83, "r²SCAN_permittivity_at_Γ_as_a_median_of_three_cells": {"static": 33.0, "optical": 5.44}, "gap_at_Γ_eV": {"r²SCAN": 3.01, "r²SCAN+rVV10": 3.01, "PBEsol": 2.63, "HSE06": 4.2, "DD-PBE0": 4.3}}, "definitions": "An energy of solution is that of moving one atom from its own crystal (orthorhombic (α) Ga, relaxed in each semilocal method on a dense mesh), or from the vacuum, to the lowest site found in a cell. Any electrons go to or from the middle of that method's gap. A real contact sets another Fermi level, and each eV higher adds the charge × 1 eV, so a negative energy needn't mean that the metal dissolves. A charge is the whole cell's, and needn't be the guest's oxidation state. Its images are corrected by Kumagai and Oba's scheme. Charges from 0 to +3 were tried. A learned potential relaxed over 100 starts in a cell, in its voids and its bonds, and at each charge r²SCAN relaxed the lowest few and some others. In cell 1 r²SCAN also started from low sites found there for Ni, Al and In. In cell 2 r²SCAN also started from low sites found there for Co and Au. In cell 3 r²SCAN also started from low sites found there for Mn, Cr and Au. The guest replaces no atom, so a slow reaction with the film could end lower. A charge has values only if r²SCAN leaves no loose electron, hole or spin in the film in at least half of the cells, though the film's own bonds may take up or give a pair of electrons. A level under 0 or over the gap lies in a band. Two of the film's atoms count as bonded up to 0.33 Å over their covalent radii's sum, unless both are Si, Ge, B or P and they share two or more N, O or C neighbours. A bond is listed as broken or made only if their distance also changes by over 0.5 Å, and a metal's contacts with metals, Si or Ge aren't listed.", "stablest_charge_at_mid-gap": {"r²SCAN": "+3", "r²SCAN+rVV10": "+3", "PBEsol": "+3", "HSE06": "+3", "DD-PBE0": "+3"}, "its_mean_energy_of_solution_eV": {"from_its_crystal": {"r²SCAN": -3.92, "r²SCAN+rVV10": -4.06, "PBEsol": -3.52}, "from_the_free_atom": {"r²SCAN": -6.76, "r²SCAN+rVV10": -7.09, "PBEsol": -6.58, "HSE06": -6.9, "DD-PBE0": -6.57}}, "references'_moments_μB": {"the_free_atom": 1.0}, "methods_agree_on": {"the_sign_from_its_crystal": true, "the_sign_from_the_free_atom": true}, "by_charge": {"+3": {"mean_from_its_crystal_eV": {"r²SCAN": -3.92, "r²SCAN+rVV10": -4.06, "PBEsol": -3.52}, "mean_from_the_free_atom_eV": {"r²SCAN": -6.76, "r²SCAN+rVV10": -7.09, "PBEsol": -6.58, "HSE06": -6.9, "DD-PBE0": -6.57}, "r²SCAN_lowest_sites": {"cell 1": {"from_its_crystal_eV": -3.68, "charge_correction_in_that_eV": 0.27, "film's_bonds_changed": {"broken": {"Ti–O": 4}, "made": {"Ti–O": 5}}, "neighbours_Å": "O 1.82, O 1.89, O 1.91, O 1.99, O 2.00", "guest's_Bader_charge_e": 2.01, "cell's_moment_μB": 0, "atoms_within_3.6_Å_of_the_guest_xyz": "O -1.13 1.32 -0.54; O 0.62 -0.95 -1.51; O -0.84 -0.52 1.63; O 1.55 -0.94 0.84; O 1.32 1.50 -0.15; Ti 2.78 0.26 -0.57; Ti 0.06 2.93 -0.56; Ti 1.67 -2.53 -0.36; Ti 1.03 -0.68 2.80; O -0.07 -3.09 0.23; O 1.00 1.19 2.77; Ti -2.38 0.03 2.49; O -0.77 1.05 -3.19; Ti -2.13 1.71 -2.12; O -2.41 -2.50 0.27; O -1.43 -2.24 -2.36; O -0.30 3.36 1.23"}, "cell 2": {"from_its_crystal_eV": -4.05, "charge_correction_in_that_eV": 0.31, "film's_bonds_changed": {"broken": {"Ti–O": 4}, "made": {"Ti–O": 3}}, "neighbours_Å": "O 1.85, O 1.89, O 1.93, O 1.94, O 2.03", "guest's_Bader_charge_e": 2.01, "cell's_moment_μB": 0, "atoms_within_3.6_Å_of_the_guest_xyz": "O 0.77 -1.20 1.18; O 1.57 0.99 -0.37; O -0.48 -0.10 -1.87; O -1.79 -0.24 0.71; O -0.32 1.71 1.06; Ti -2.22 1.81 0.35; O -1.25 2.42 -1.17; Ti 1.60 2.48 0.85; O 2.10 -1.10 -2.00; Ti -2.56 -1.87 0.84; Ti -1.80 1.12 -2.51; Ti 2.53 -0.79 1.99; Ti 3.09 0.16 -1.22; O 2.41 1.16 2.06; Ti 0.66 -1.19 -3.13; O -2.03 -2.74 -0.67; O -3.18 0.95 -1.04; Ti 0.31 -3.01 1.90"}, "cell 3": {"charge_correction_in_that_eV": 0.37, "film's_bonds_changed": {"broken": {"Ti–O": 7}, "made": {"Ti–O": 6}}, "neighbours_Å": "O 1.86, O 1.87, O 1.91, O 1.95, O 2.00", "guest's_Bader_charge_e": 2.03, "cell's_moment_μB": 0, "atoms_within_3.6_Å_of_the_guest_xyz": "O 0.52 1.24 -1.28; O 1.34 0.10 1.30; O -1.38 0.19 1.30; O 0.32 -1.74 -0.83; O -1.66 -0.11 -1.11; Ti -3.12 -0.11 0.25; Ti -1.54 -2.28 -1.66; Ti 1.94 1.18 -2.31; O -2.62 -2.09 -0.06; Ti 1.47 -0.98 2.99; Ti 2.93 1.17 1.47; O 3.20 0.31 -1.34; Ti 1.37 -2.32 -2.22; Ti -2.02 0.67 -2.80; O 1.35 -0.72 -3.19; O -0.44 -1.47 3.20; O -0.10 2.84 2.15"}}}}, "charges_with_no_value": {"0": "In r²SCAN an electron lies in the film, away from the guest, in most or all of the cells.", "+1": "In r²SCAN an electron lies in the film, away from the guest, in most or all of the cells.", "+2": "In r²SCAN an electron lies in the film, away from the guest, in most or all of the cells."}, "run_times": ["the guest's starting places, by geometry alone, 3 runs: 7 to 8 s each on 4 vCPUs (Intel Xeon).", "relaxations with a learned potential, and not DFT, 24 runs (109 atoms): 6 to 21 s each on one shared H100.", "relaxations at each charge, in r²SCAN at the searches' cutoff, in our DFT code, 3 runs (109 atoms): 734 to 1,098 s each on 8 vCPUs (AMD EPYC 9755, Intel Xeon).", "relaxations at each charge, in r²SCAN at the searches' cutoff, in our DFT code, 3 runs (109 atoms): 101 to 222 s each on 4 vCPUs (AMD EPYC 9755).", "single points in r²SCAN, then r²SCAN+rVV10, then PBEsol, with the search for lower states, in our DFT code, 6 runs (108 to 109 atoms): 77 to 255 s each on 8 vCPUs (AMD EPYC, AMD EPYC 9755, Intel Xeon).", "single points in HSE06, then DD-PBE0, with the search for lower states, in our DFT code, 3 runs (108 atoms): 14 to 15 s each on one H200.", "relaxations of the film with the guest taken out, in r²SCAN at the searches' cutoff, in our DFT code, 4 runs (108 atoms): 51 to 169 s each on 4 vCPUs (AMD EPYC, AMD EPYC 9755).", "single points in r²SCAN, with the search for lower states, in our DFT code, 3 runs (108 atoms): 66 to 107 s each on 8 vCPUs (AMD EPYC 9755, Intel Xeon).", "single points in HSE06, then DD-PBE0, with the search for lower states, in our DFT code, 3 runs (109 atoms): 16 to 19 s each on one H100.", "the free atom in r²SCAN, in our DFT code (1 atoms): 166 s on 8 vCPUs (AMD EPYC).", "the free atom in r²SCAN+rVV10, in our DFT code (1 atoms): 173 s on 8 vCPUs (AMD EPYC).", "the free atom in PBEsol, in our DFT code (1 atoms): 154 s on 8 vCPUs (AMD EPYC).", "the free atom in HSE06, in our DFT code (1 atoms): 164 s on 8 vCPUs (AMD EPYC).", "the free atom in DD-PBE0, in our DFT code (1 atoms): 366 s on 8 vCPUs (AMD EPYC).", "the guest's own crystal, relaxed in r²SCAN, in our DFT code (4 atoms): 36 s on 8 vCPUs (AMD EPYC).", "the guest's own crystal, relaxed in r²SCAN+rVV10, in our DFT code (4 atoms): 31 s on 8 vCPUs (AMD EPYC).", "the guest's own crystal, relaxed in PBEsol, in our DFT code (4 atoms): 22 s on 8 vCPUs (AMD EPYC)."]}